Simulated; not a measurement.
{"material": "amorphous AlPO₄ on 4H-SiC", "family": "amorphous insulators on GaN and silicon carbide", "design": {"channel": "4H-SiC", "host": "P", "guest": "Al", "share": 0.5, "nitrogen": 0}, "what": "one cell of amorphous AlPO₄", "formula": "Al19O76P19", "method": "Quenched from the melt with the learned potential PET-MAD, which also gave the vibrations, and relaxed with its cell in r²SCAN (our DFT code). The gap with vibrations is from one snapshot, so its difference from the gap at rest is noisy. A gap is at Γ. It passes over one filled level for every 20 anions, and up to as many empty ones that are spread over fewer than ten atoms. The optical permittivity is from r²SCAN in VASP.", "check_against_measurements": {"summary": "Barriers for holes were compared with 18 photoemission values from three groups, mostly of simple oxides on GaN. A change of insulator within one group's values was 0.63 eV off, against 1.03 eV for predicting no change, but among the metal oxides alone it was hardly better than predicting no change. Barriers for electrons failed the same check (1.6 eV off, no better than no change), and oxynitrides, the interface's own dipole and the other properties are unchecked.", "properties": {"barrier for holes": {"bar": "missed, with an error in a change of 0.63 eV, where 0.5 was allowed and predicting no change gives 1.03", "least_change_taken_as_resolved": "0.65 eV"}}, "failed": {"barrier for electrons": "an error in a change of 1.63 eV, against a bar of 0.50 and 1.60 for predicting no change"}}, "known_limit": "Against 12 measured cases on GaN and SiC, ten of this method's conduction edges were within about 0.8 eV, as often high as low. MgO's was about 3 eV too low, and that of an oxide of Al and Ti 1.5 eV too high. So a change in the barrier for electrons between insulators was no better than predicting none.", "caveats": ["By our own rule, a cell is partly crystallised if its cations' strongest Bragg peak is over half a perfect crystal's. Glassy ones have 0.15 to 0.4 of it, and some lie between.", "The hybrid's gaps of these glasses can miss those of real films by about 2 eV either way. Silica's is 9.9 eV against a measured 8.9 (Afanas'ev and Stesmans, 2000), and MgO's barriers on GaN are 2.3 eV for holes and 0.1 for electrons, against a measured 1.2 and 2.8 (Supardan and colleagues, 2019)."], "quench_ps": 13.8, "partly_crystallised": false, "density_g_cm3": 2.142, "optical_permittivity_zz": 2.053, "gap_ev": {"r2scan": 5.511, "hse06": 6.561, "dielectric_dependent_pbe0": 9.756, "dielectric_dependent_pbe0_with_vibrations": 9.357}, "cations": {"Al": {"anions_around": 4.211, "median_bond_angstrom": 1.767}, "P": {"anions_around": 4.0, "median_bond_angstrom": 1.53}}, "largest_force_left_ev_angstrom": 0.062, "structure_from_learned_potential": {"lattice_angstrom": [[12.17, 0.0, 0.0], [0.0, 12.17, 0.0], [0.0, 0.0, 12.17]], "sites_fractional": [["Al", 0.8618, 0.4874, 0.1596], ["O", 0.8338, 0.1525, 0.6843], ["O", 0.9139, 0.6643, 0.3595], ["O", 0.9307, 0.8162, 0.154], ["O", 0.484, 0.5321, 0.7584], ["O", 0.7374, 0.9698, 0.0966], ["Al", 0.2233, 0.9747, 0.2219], ["Al", 0.1586, 0.8243, 0.4487], ["O", 0.1039, 0.5418, 0.6648], ["P", 0.1605, 0.2102, 0.2757], ["O", 0.9244, 0.507, 0.0259], ["O", 0.8253, 0.465, 0.3112], ["P", 0.4292, 0.9352, 0.0682], ["O", 0.5404, 0.685, 0.6292], ["O", 0.3223, 0.9276, 0.1304], ["O", 0.8096, 0.3462, 0.1492], ["O", 0.6073, 0.6452, 0.9896], ["P", 0.9843, 0.9016, 0.2261], ["O", 0.0026, 0.0672, 0.4418], ["O", 0.2178, 0.8365, 0.8987], ["P", 0.2833, 0.6358, 0.1127], ["Al", 0.6461, 0.9001, 0.1781], ["O", 0.6252, 0.0955, 0.6686], ["O", 0.4611, 0.3258, 0.6819], ["Al", 0.8049, 0.2703, 0.0282], ["P", 0.9857, 0.4155, 0.9636], ["O", 0.4588, 0.7223, 0.8157], ["O", 0.0902, 0.9445, 0.1762], ["O", 0.4669, 0.8322, 0.3486], ["O", 0.5856, 0.1474, 0.4421], ["O", 0.3239, 0.2503, 0.5547], ["O", 0.1355, 0.9396, 0.5347], ["O", 0.5293, 0.9673, 0.8231], ["O", 0.119, 0.3602, 0.5779], ["P", 0.452, 0.061, 0.8603], ["P", 0.5602, 0.6316, 0.5073], ["O", 0.1887, 0.5321, 0.4786], ["O", 0.1773, 0.6324, 0.874], ["O", 0.2749, 0.4333, 0.803], ["Al", 0.9455, 0.5241, 0.3607], ["Al", 0.6626, 0.0039, 0.7815], ["O", 0.8557, 0.8289, 0.4756], ["P", 0.1011, 0.4829, 0.5543], ["O", 0.3653, 0.1006, 0.7892], ["O", 0.3633, 0.456, 0.557], ["O", 0.1168, 0.1307, 0.6023], ["P", 0.0584, 0.0359, 0.5474], ["Al", 0.1831, 0.2419, 0.5382], ["O", 0.1921, 0.3207, 0.2266], ["O", 0.7816, 0.9513, 0.7125], ["Al", 0.314, 0.5973, 0.5209], ["Al", 0.7807, 0.3291, 0.2935], ["P", 0.5771, 0.8478, 0.4047], ["P", 0.451, 0.6451, 0.7179], ["O", 0.3412, 0.6491, 0.6583], ["Al", 0.4765, 0.6988, 0.9581], ["O", 0.7514, 0.5825, 0.1288], ["O", 0.4933, 0.3268, 0.475], ["P", 0.8385, 0.0345, 0.6365], ["P", 0.5894, 0.2746, 0.8949], ["Al", 0.6354, 0.0459, 0.5292], ["O", 0.2318, 0.5259, 0.1398], ["P", 0.1558, 0.74, 0.9346], ["O", 0.1712, 0.2176, 0.3997], ["O", 0.2368, 0.1169, 0.2362], ["O", 0.0754, 0.372, 0.0421], ["O", 0.3765, 0.622, 0.0297], ["O", 0.0303, 0.753, 0.9485], ["O", 0.6446, 0.3224, 0.3464], ["O", 0.4468, 0.6253, 0.4526], ["O", 0.0092, 0.4919, 0.2311], ["O", 0.5404, 0.1548, 0.8942], ["O", 0.6204, 0.7335, 0.4457], ["O", 0.8434, 0.1327, 0.0419], ["O", 0.6567, 0.8991, 0.3233], ["O", 0.683, 0.29, 0.5513], ["P", 0.9446, 0.7634, 0.4289], ["O", 0.962, 0.9986, 0.6297], ["O", 0.6306, 0.5355, 0.5106], ["P", 0.4064, 0.3419, 0.5709], ["O", 0.3258, 0.6904, 0.2183], ["O", 0.9917, 0.4906, 0.4915], ["O", 0.7255, 0.0418, 0.9039], ["O", 0.792, 0.7345, 0.9932], ["O", 0.2395, 0.8841, 0.3338], ["O", 0.048, 0.7401, 0.4973], ["O", 0.037, 0.4529, 0.8569], ["O", 0.8945, 0.945, 0.9689], ["O", 0.9063, 0.9941, 0.2555], ["O", 0.269, 0.7278, 0.4559], ["O", 0.6558, 0.7619, 0.1474], ["O", 0.5679, 0.9224, 0.5055], ["Al", 0.7036, 0.2213, 0.675], ["Al", 0.9362, 0.1203, 0.3236], ["O", 0.4949, 0.3547, 0.8992], ["O", 0.6634, 0.2808, 0.9942], ["O", 0.0195, 0.8412, 0.337], ["O", 0.1924, 0.7128, 0.0647], ["Al", 0.3373, 0.7724, 0.336], ["O", 0.4601, 0.8304, 0.0113], ["Al", 0.1569, 0.5104, 0.7989], ["Al", 0.9151, 0.8069, 0.0089], ["P", 0.7038, 0.6784, 0.0649], ["Al", 0.1241, 0.4319, 0.1636], ["O", 0.9012, 0.3246, 0.9374], ["O", 0.8367, 0.2127, 0.3455], ["O", 0.5219, 0.968, 0.1455], ["O", 0.4101, 0.0285, 0.9805], ["Al", 0.4111, 0.4108, 0.7922], ["O", 0.042, 0.1814, 0.2457], ["O", 0.781, 0.0362, 0.5247], ["P", 0.8013, 0.022, 0.0024], ["P", 0.6071, 0.2714, 0.4522], ["O", 0.6628, 0.2875, 0.7932]]}, "structure_after_r2scan": {"lattice_angstrom": [[12.125, 0.203, -0.002], [0.203, 12.354, 0.114], [-0.002, 0.114, 11.995]], "sites_fractional": [["Al", 0.8637, 0.4887, 0.157], ["O", 0.8377, 0.1492, 0.6804], ["O", 0.9288, 0.6649, 0.3562], ["O", 0.9264, 0.8242, 0.1607], ["O", 0.4856, 0.5263, 0.7574], ["O", 0.7293, 0.977, 0.0917], ["Al", 0.2201, 0.971, 0.2273], ["Al", 0.151, 0.8231, 0.4499], ["O", 0.1041, 0.5459, 0.6636], ["P", 0.1572, 0.2086, 0.2754], ["O", 0.9208, 0.5043, 0.0189], ["O", 0.8283, 0.4693, 0.3113], ["P", 0.4196, 0.9339, 0.0624], ["O", 0.5342, 0.679, 0.6246], ["O", 0.3125, 0.9293, 0.1251], ["O", 0.8128, 0.3506, 0.1503], ["O", 0.6101, 0.6536, 0.9871], ["P", 0.9797, 0.908, 0.2314], ["O", 0.0114, 0.0664, 0.4391], ["O", 0.2245, 0.816, 0.8989], ["P", 0.2875, 0.6308, 0.1224], ["Al", 0.6407, 0.9038, 0.1725], ["O", 0.6311, 0.0935, 0.6638], ["O", 0.4612, 0.3254, 0.6767], ["Al", 0.8089, 0.2718, 0.032], ["P", 0.9868, 0.4144, 0.959], ["O", 0.4548, 0.7147, 0.8135], ["O", 0.0856, 0.9483, 0.1808], ["O", 0.4577, 0.843, 0.3573], ["O", 0.5972, 0.1476, 0.4335], ["O", 0.3205, 0.2579, 0.5486], ["O", 0.1448, 0.9383, 0.5367], ["O", 0.5419, 0.9729, 0.8306], ["O", 0.1178, 0.3614, 0.5892], ["P", 0.4594, 0.0661, 0.8609], ["P", 0.5533, 0.6348, 0.499], ["O", 0.185, 0.5246, 0.4754], ["O", 0.1676, 0.6199, 0.8862], ["O", 0.2753, 0.4322, 0.8001], ["Al", 0.949, 0.5247, 0.3589], ["Al", 0.6724, 0.0058, 0.7809], ["O", 0.8395, 0.8168, 0.4698], ["P", 0.0986, 0.4815, 0.5568], ["O", 0.3843, 0.113, 0.7779], ["O", 0.3696, 0.4584, 0.546], ["O", 0.1229, 0.1288, 0.6018], ["P", 0.0675, 0.0353, 0.5474], ["Al", 0.1794, 0.2448, 0.5397], ["O", 0.1955, 0.3108, 0.2167], ["O", 0.7918, 0.9503, 0.7137], ["Al", 0.3062, 0.5934, 0.5201], ["Al", 0.7851, 0.3361, 0.2966], ["P", 0.5723, 0.8532, 0.4055], ["P", 0.4479, 0.6382, 0.7165], ["O", 0.3366, 0.6412, 0.6586], ["Al", 0.4733, 0.6993, 0.9588], ["O", 0.7556, 0.5896, 0.1285], ["O", 0.4915, 0.319, 0.4671], ["P", 0.846, 0.0327, 0.6352], ["P", 0.5892, 0.2691, 0.9009], ["Al", 0.6436, 0.044, 0.5238], ["O", 0.2415, 0.5208, 0.1511], ["P", 0.1551, 0.73, 0.9411], ["O", 0.1556, 0.2308, 0.3997], ["O", 0.2342, 0.1095, 0.2528], ["O", 0.0843, 0.3798, 0.0355], ["O", 0.3796, 0.6207, 0.0355], ["O", 0.0309, 0.7565, 0.9551], ["O", 0.6464, 0.326, 0.3415], ["O", 0.4374, 0.6377, 0.4439], ["O", 0.0131, 0.4889, 0.2283], ["O", 0.5384, 0.1537, 0.9166], ["O", 0.6145, 0.7363, 0.4434], ["O", 0.8439, 0.1342, 0.05], ["O", 0.649, 0.9018, 0.3193], ["O", 0.6814, 0.2893, 0.5493], ["P", 0.9402, 0.7617, 0.4317], ["O", 0.9709, 0.9978, 0.6299], ["O", 0.6212, 0.5362, 0.4955], ["P", 0.4061, 0.3426, 0.5641], ["O", 0.3297, 0.6852, 0.2268], ["O", 0.9878, 0.4892, 0.4948], ["O", 0.7356, 0.0571, 0.8977], ["O", 0.7937, 0.7421, 0.9926], ["O", 0.237, 0.8751, 0.335], ["O", 0.0398, 0.7467, 0.5092], ["O", 0.0317, 0.4487, 0.8468], ["O", 0.8959, 0.9498, 0.9736], ["O", 0.9008, 0.0013, 0.2596], ["O", 0.256, 0.7212, 0.4608], ["O", 0.6555, 0.7673, 0.1461], ["O", 0.573, 0.9251, 0.5079], ["Al", 0.7049, 0.2171, 0.6732], ["Al", 0.9377, 0.1243, 0.3239], ["O", 0.4939, 0.3505, 0.8999], ["O", 0.6665, 0.2815, 0.9981], ["O", 0.015, 0.8467, 0.3449], ["O", 0.1898, 0.7037, 0.0741], ["Al", 0.3398, 0.7631, 0.3485], ["O", 0.4528, 0.8297, 0.0076], ["Al", 0.1545, 0.508, 0.7994], ["Al", 0.9147, 0.8125, 0.0138], ["P", 0.7055, 0.6854, 0.0634], ["Al", 0.1314, 0.4306, 0.1615], ["O", 0.9083, 0.3204, 0.9408], ["O", 0.843, 0.2212, 0.3532], ["O", 0.5126, 0.9671, 0.1383], ["O", 0.398, 0.0249, 0.9702], ["Al", 0.4122, 0.4078, 0.7895], ["O", 0.0404, 0.1818, 0.2388], ["O", 0.7902, 0.0322, 0.5207], ["P", 0.8021, 0.0293, 0.0036], ["P", 0.6099, 0.2699, 0.4466], ["O", 0.6588, 0.2741, 0.7946]]}, "run_times": ["r²SCAN and HSE06 on the channel's crystal in our DFT code (8 atoms): 8 s on 16 vCPUs (Intel Xeon).", "melt, quench and vibrations of the glass with PET-MAD, 6 runs (114 atoms): 1,860 to 2,666 s each on 4 vCPUs (AMD EPYC, Intel Xeon).", "r²SCAN relaxation of the glass in our DFT code, 6 runs (114 atoms): 264 to 468 s each on 16 vCPUs (AMD EPYC, Intel Xeon).", "levels of the glass in our DFT code, once with HSE06 and twice with dielectric-dependent PBE0, 6 runs (114 atoms): 201 to 422 s each on 16 vCPUs (AMD EPYC).", "melt and quench of the insulator on the channel with PET-MAD, 10 runs (288 atoms): 722 to 8,036 s each on 16 vCPUs (AMD EPYC, Intel Xeon).", "r²SCAN relaxation of the stack in our DFT code, 10 runs (384 atoms): 205 to 614 s each on 16 vCPUs (AMD EPYC, Intel Xeon)."]}